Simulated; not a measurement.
{"formula": "KSb2(PO4)(SO4)2", "space_group": "P-1", "property": "orbital make-up of the electronic states", "method": {"name": "r²SCAN, with Löwdin's projections of the states", "program": "our DFT code", "known_error": "In our tests on 61 crystals, our DFT code and VASP agreed within 0.05 eV on a centre and 1 point on a share nine times in ten, but another choice of orbitals often changes a share by 10 to 60% of itself, and typically moves a centre by 0.1 eV, or by 0.3 for an early metal's d and 0.7 for a metal's p."}, "notes": ["Our DFT code projects the states on free atoms' orbitals, made orthogonal by Löwdin's method, and our own script averages over energy, so counts and shares are approximate.", "A shell's centre is the mean energy of the middle 80% of its filled states, over all its element's atoms, and its marks are the means around their 10% and 90% points. Its count includes its share of the bonds, so a formally empty shell has one too.", "What a shell has below the lowest energy that is counted, as in the 2s bands of N, O and F, is left out, so its count can be short.", "Energies are from the valence-band top, and states are counted down to −12 eV, or −17 for K 3p and Sb 5s. A shell may have gaps between its marks, so its centre is a mean and needn't be a level. Weight in a distant band can pull a mark far out, and the centre too.", "The shares of the highest filled and the lowest empty state are means over any states that are degenerate with them. Those within 0.3 eV can differ, since a flatter band nearby can outweigh that state.", "The rest of the states lies in shells that aren't named, such as most elements' outer s, or in no orbital, as between the atoms. Most metals' empty p shells aren't projected on, so their neighbours' counts and shares take in part of that weight.", "These states are calculated without spin–orbit coupling, which would split Sb 5p.", "The remaining notes are on the crystal's structure and ground state.", "The gap in r²SCAN is typically 20 to 30% too narrow, by our tests."], "values": {"filled_shells": {"K 3p": {"electrons_per_atom": 6.0, "centre_eV": -11.18, "lower_mark_eV": -11.2, "upper_mark_eV": -11.1}, "Sb 5s": {"electrons_per_atom": 1.7, "centre_eV": -5.58, "lower_mark_eV": -10.6, "upper_mark_eV": -0.3}, "Sb 5p": {"electrons_per_atom": 1.4, "centre_eV": -4.59, "lower_mark_eV": -8.5, "upper_mark_eV": -0.7}, "P 3p": {"electrons_per_atom": 1.1, "centre_eV": -5.89, "lower_mark_eV": -8.8, "upper_mark_eV": -3.1}, "S 3p": {"electrons_per_atom": 1.2, "centre_eV": -6.29, "lower_mark_eV": -7.4, "upper_mark_eV": -4.0}, "O 2p": {"electrons_per_atom": 4.9, "centre_eV": -3.28, "lower_mark_eV": -7.5, "upper_mark_eV": -0.8}}, "shares_within_0.3_eV_of_the_valence_band_top_percent": {"O 2p": 70, "Sb 5s": 19, "Sb 5p": 8, "the rest": 3}, "shares_within_0.3_eV_of_the_conduction_band_bottom_percent": {"Sb 5p": 69, "O 2p": 10, "P 3p": 2, "S 3p": 1, "Sb 5s": 1, "the rest": 17}, "shares_of_the_highest_filled_state_percent": {"O 2p": 68, "Sb 5s": 22, "Sb 5p": 8, "the rest": 2}, "shares_of_the_lowest_empty_state_percent": {"Sb 5p": 70, "O 2p": 9, "P 3p": 2, "S 3p": 2, "the rest": 17}}, "structure": {"cell": {"a": 5.175, "b": 7.951, "c": 12.629, "alpha": 82.52, "beta": 87.62, "gamma": 86.72}, "sites": [["K", "2i", 0.2266, 0.3402, 0.1492], ["Sb", "2i", 0.2799, 0.2332, 0.4622], ["Sb", "2i", 0.3121, 0.1968, 0.8324], ["P", "2i", 0.2336, 0.5347, 0.6429], ["S", "2i", 0.2027, 0.8882, 0.3399], ["S", "2i", 0.2395, 0.7791, 0.0188], ["O", "2i", -0.0018, 0.6904, 0.0577], ["O", "2i", 0.0137, 0.3478, 0.36], ["O", "2i", 0.0715, 0.1074, 0.6877], ["O", "2i", 0.2102, 0.4263, 0.7529], ["O", "2i", 0.2224, 0.8321, 0.4557], ["O", "2i", 0.243, 0.9445, 0.0569], ["O", "2i", 0.2493, 0.4357, 0.5476], ["O", "2i", 0.2708, 0.7799, 0.9042], ["O", "2i", 0.3135, 0.0559, 0.3112], ["O", "2i", 0.3543, 0.7611, 0.2803], ["O", "2i", 0.4643, 0.667, 0.072], ["O", "2i", 0.475, 0.6385, 0.6444]], "relaxed_in": "r²SCAN", "starting_structure": "a calculated one from the Materials Project"}, "ground_state": {"method": "r²SCAN", "program": "our DFT code", "energy_above_hull_meV_per_atom": 0, "magnetic_order": "none"}, "notes_on_the_results": {"notes": ["The highest energy at which K 3p holds most of the states is −11.09 eV, with no empty range between that and the next filled states."]}, "run_times": {"this_property": ["Our DFT code, r²SCAN single point with density of states (36 atoms, 60 k-points, 385-point k-mesh for the density of states): 2.2 min on 16 vCPUs (AMD EPYC)."]}}